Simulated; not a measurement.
{"formula": "Pb4ZrTi3O12", "space_group": "I4mm", "property": "electronic permittivity and Born charges", "method": {"name": "HSE06 perturbation theory, with the ions held, on the structure from r²SCAN", "program": "dft", "known_error": "In our tests of HSE06 on 19 crystals without moments, the electronic permittivity was typically 2% from the measured one, and at worst 35% too low."}, "notes": ["Those differ slightly, which adds to the error of any difference between the runs, and can by itself fail a check.", "The indices and the reflectance, at normal incidence, hold well below the gap and above the vibrations, and the polarisability is by Clausius and Mossotti's relation. A single permittivity is a mean over directions, and the single index and the reflectance follow from the mean electronic permittivity. The principal indices are listed lowest first, and the birefringence is their spread.", "Tensors have x along a and y in the plane of a and b, and a Born tensor is that of the atom at its site's listed position, with a row for each direction of the field. An element's sites are numbered in the structure's order.", "The structure's stability wasn't tested in HSE06.", "The values leave out spin–orbit coupling.", "The remaining notes are on the crystal's structure and ground state.", "The gap in r²SCAN is typically 20 to 30% too narrow, by our tests."], "caution": "Some of these results are doubtful; see the notes after them.", "structure": {"cell": {"a": 7.869, "c": 8.669}, "sites": [["Pb", "8c", 0.241, 0.241, 0], ["Zr", "2a", 0, 0, 0.2853], ["Ti", "2a", 0, 0, 0.7703], ["Ti", "4b", 0, 0.5, 0.2744], ["O", "2a", 0, 0, 0.0594], ["O", "2a", 0, 0, 0.5675], ["O", "4b", 0, 0.5, 0.0734], ["O", "8d", 0.2482, 0, 0.8185], ["O", "8d", 0.2601, 0, 0.3261]], "relaxed_in": "r²SCAN", "starting_structure": "an ordered model of a disordered alloy, made by putting other elements into a structure from the Materials Project or the Crystallography Open Database and relaxing it with the learned potential PET-OMat"}, "values": {"electronic_permittivity": 5.52, "refractive_index": 2.35, "principal_refractive_indices": [2.32, 2.363, 2.363], "birefringence": 0.043, "reflectance_below_the_gap": 0.162, "electronic_polarisability_Å3_per_formula_unit": 38.5, "electronic_permittivity_tensor": [[5.58, 0, 0], [0, 5.58, 0], [0, 0, 5.38]], "born_charges_e": [{"site": "Pb", "mean": 3.51, "tensor": [[3.68, 0.02, 0.03], [0.02, 3.68, 0.03], [0.08, 0.08, 3.17]]}, {"site": "Zr", "mean": 5.82, "tensor": [[5.85, 0, 0], [0, 5.85, 0], [0, 0, 5.76]]}, {"site": "Ti1", "mean": 5.33, "tensor": [[5.41, 0, 0], [0, 5.41, 0], [0, 0, 5.17]]}, {"site": "Ti2", "mean": 5.28, "tensor": [[5.48, 0, 0], [0, 5.32, 0], [0, 0, 5.05]]}, {"site": "O1", "mean": -2.96, "tensor": [[-2.49, 0, 0], [0, -2.49, 0], [0, 0, -3.89]]}, {"site": "O2", "mean": -2.8, "tensor": [[-1.9, 0, 0], [0, -1.9, 0], [0, 0, -4.61]]}, {"site": "O3", "mean": -2.67, "tensor": [[-1.83, 0, 0], [0, -2.03, 0], [0, 0, -4.15]]}, {"site": "O4", "mean": -3.05, "tensor": [[-4.48, 0, 0.04], [0, -2.55, 0], [-0.02, 0, -2.11]]}, {"site": "O5", "mean": -3.12, "tensor": [[-4.54, 0, 0.05], [0, -2.7, 0], [0.16, 0, -2.11]]}]}, "ground_state": {"method": "r²SCAN", "program": "dft", "energy_above_hull_meV_per_atom": 17, "magnetic_order": "none"}, "notes_on_the_results": {"notes": ["The field's k-mesh was a little too coarse. So HSE06's response is corrected by two thirds of the change that r²SCAN shows from that mesh to a converged one, since HSE06's electronic permittivity changed by about that share in our tests. Uncorrected, the mean electronic permittivity is 5.44."]}, "run_times": {"this_property": ["HSE06 single point (20 atoms, 16 k-points): 29 s on 16 vCPUs (Intel Xeon).", "HSE06 DFPT permittivity and Born charges with their ground state (20 atoms, 16 k-points): 5.5 min on 16 vCPUs (AMD EPYC).", "r²SCAN DFPT permittivity and Born charges with their ground state (20 atoms, 16 k-points): 1.9 min on 4 vCPUs (AMD EPYC).", "r²SCAN DFPT permittivity and Born charges with their ground state (20 atoms, 75 k-points, 75-point k-mesh for the density and further k-points of its own for the field's response): 24 s on 16 vCPUs (AMD EPYC).", "Together these used 1.8 vCPU-hours."]}}